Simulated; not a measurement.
{"title": "InCH₃(g) → InCH₃*, on GaN(10-10)", "sort": "adsorption of a growth species", "process": "epitaxy on GaN from the vapour, or its doping, pretreatment or contamination", "equation": "InCH₃(g) → InCH₃*", "surface": "GaN(10-10): the unreconstructed m-plane. It is clean. In the equation, * marks a group on the surface.", "molecules": ["monomethylindium"], "series": [{"series": "adsorption of a growth species, as the reaction changes (crystal: GaN; face: (10-10); cover: none)", "what_changes": "the reaction", "here": "InCH₃(g) → InCH₃*"}, {"series": "adsorption of a growth species, as the face changes (reaction: InCH₃(g) → InCH₃*; crystal: GaN; cover: none)", "what_changes": "the face", "here": "(10-10)"}, {"series": "adsorption of a growth species, as the crystal changes (reaction: InCH₃(g) → InCH₃*; face: (10-10); cover: none)", "what_changes": "the crystal", "here": "GaN"}], "method": {"slab": "The slab has 6 atomic layers, and was built at the bulk's r²SCAN+rVV10 lattice constants. Its lowest two layers are held, as is the underside's ending of H. The top's reconstruction and cover were chosen, and weren't tested against others. For this record DFT relaxed all but the 48 held atoms of the slab's 112 (Ga₄₈N₄₈H₁₆), in a periodic cell of 12.71 by 10.35 Å at 90° (1.32 nm²) that is 25 Å high.", "dft": "Plane-wave PAW DFT in our DFT code, with a cutoff of 510 eV (around which the plane waves fade out), a 2×2 mesh of k-points shifted from Γ by 0.5 and 0.5 of a step, Gaussian smearing of 0.02 eV and a dipole correction. Each gas is one molecule in a box, at the same cutoff. Structures were converged on r²SCAN+rVV10's own forces, to 0.03 eV/Å unless a doubt says otherwise, by our optimiser, in which a learned potential only chooses the next point. Each energy is then a single point with a search for lower electronic states, magnetic ones included. The values in HSE06-D3(BJ), rev-vdW-DF2, RPBE and ωB97M-V are such single points on r²SCAN+rVV10's structures, and not those methods' own minima or saddles. RPBE has no dispersion term, so can put a state that dispersion binds, as it does a large adsorbed molecule, far too high.", "search": "Where a state's sites or forms were searched, that was done with the potential PET-MAD (PET-MAD-S 1.6, learned from r²SCAN without spin), with D3(BJ) added. DFT relaxed the lowest few, and its lowest is given, passing over any that were seen to have split or swapped atoms. A lower form may exist."}, "known_errors": ["This sort of step hasn't been checked against measurements. Where 17 of our saddles' energies from the gas were set against experiments, mostly for small molecules on silicon and metals, r²SCAN+rVV10 was off by 0.38 eV on average (70% of their mean size), and too low in 16. On the same structures the error was 0.30 eV (55%) in rev-vdW-DF2, 0.28 eV (51%) in RPBE.", "On our structures, mostly of non-metals, VASP's single points repeated 133 of r²SCAN+rVV10's barriers to 0.008 eV on average (1% of their mean size), and 159 reaction energies to 0.012 eV (1%). A finer k-mesh moved such values by under 0.01 eV on average (under 1%), and by 0.17 eV at most.", "Energies are electronic ones, extrapolated to no smearing, with no zero-point, thermal or entropy terms and no spin–orbit coupling. They hold for this slab and coverage, and the slab's size wasn't varied for this case."], "values": [{"quantity": "adsorption energy", "definition": "The energy with the molecule in the lowest place that was found, less that of the surface and the molecule apart, so it's negative where it binds. No path from the gas was calculated.", "eV": {"r²SCAN+rVV10": -2.3, "HSE06-D3(BJ)": -2.34, "rev-vdW-DF2": -1.99, "RPBE": -1.44, "ωB97M-V": -2.18}, "agreement": "The slab's 4 methods with dispersion agree on the sign, and span 0.35 eV, or 15% of r²SCAN+rVV10's value. RPBE, without dispersion, has the same sign as r²SCAN+rVV10."}], "states": {"about": "All of these are r²SCAN+rVV10's, unless a key names another method. An atom's number is its place in the cell, and a bonded neighbour is any atom within about 1.3 times the sum of the covalent radii, which at a saddle can be a mere contact. A slab's gap and edges are those of the whole thin slab at its k-points, surface states and underside included, so they aren't the material's own. Those points omit Γ, so they can overstate even the slab's gap, and serve only to compare states. Where a molecule has no bound empty level, its LUMO is a state of its box. The dipole is the whole cell's, and is positive where its positive end is on top.", "each": [{"state": "the surface", "formula": "Ga₄₈N₄₈H₁₆", "forms_relaxed_by_dft": 1, "gap_eV": {"r²SCAN+rVV10": 2.66, "HSE06-D3(BJ)": 3.49}, "band_edges_from_the_vacuum_eV": {"r²SCAN+rVV10": {"highest_filled": -5.93, "lowest_empty": -3.26}, "HSE06-D3(BJ)": {"highest_filled": -6.32, "lowest_empty": -2.83}}, "dipole_e_Å": 0.14}, {"state": "InCH₃ in the gas", "formula": "InCH₃", "bonded_neighbours_Å": {"In1": "C2 2.23", "C2": "H4 1.09, H5 1.09, H3 1.09, In1 2.23"}, "bader_charges_e": {"In1": 0.51, "C2": -0.44}, "homo_lumo_gap_eV": {"r²SCAN+rVV10": 2.76, "HSE06-D3(BJ)": 3.22}}, {"state": "InCH₃ on the surface", "formula": "Ga₄₈InCH₁₉N₄₈", "forms_relaxed_by_dft": 2, "bonded_neighbours_Å": {"In113": "C114 2.16, N15 2.26, Ga3 2.66", "C114": "H116 1.09, H117 1.09, H115 1.09, In113 2.16"}, "bader_charges_e": {"In113": 0.81, "C114": -0.37}, "gap_eV": {"r²SCAN+rVV10": 2.14, "HSE06-D3(BJ)": 2.9}, "band_edges_from_the_vacuum_eV": {"r²SCAN+rVV10": {"highest_filled": -5.07, "lowest_empty": -2.93}, "HSE06-D3(BJ)": {"highest_filled": -5.43, "lowest_empty": -2.53}}, "dipole_e_Å": 0.38, "positions_Å": "Ga3 7.94 2.63 14.02; N15 7.94 -0.65 13.91; In113 7.97 0.62 15.78; C114 8.04 -0.77 17.43; H115 8.16 -1.78 17.05; H116 8.87 -0.53 18.09; H117 7.11 -0.71 18.00"}]}, "run_times": ["relaxations with the learned potential PET-MAD and D3(BJ) (117 atoms): 81 s on 8 vCPUs (Intel Xeon).", "r²SCAN+rVV10 relaxation in our DFT code, with the learned potential PET-MAD choosing the steps, 3 runs (112 to 117 atoms): 108 to 396 s each on 16 vCPUs (AMD EPYC, Intel Xeon).", "r²SCAN+rVV10 single point in our DFT code, with a search for lower electronic states, 3 runs (112 to 117 atoms): 141 to 325 s each on 16 vCPUs (AMD EPYC, Intel Xeon).", "rev-vdW-DF2 single point in our DFT code, with a search for lower electronic states, 2 runs (112 to 117 atoms): 93 to 105 s each on 16 vCPUs (AMD EPYC, Intel Xeon).", "RPBE single point in our DFT code, with a search for lower electronic states, 2 runs (112 to 117 atoms): 96 to 180 s each on 16 vCPUs (AMD EPYC, Intel Xeon).", "HSE06-D3(BJ) single point in our DFT code, with a search for lower electronic states (112 atoms): 25 s on one H200.", "ωB97M-V single point in our DFT code, with a search for lower electronic states (112 atoms): 61 s on one H200.", "r²SCAN+rVV10 relaxation of a molecule in our DFT code, with the learned potential PET-MAD choosing the steps (5 atoms): 15 s on 8 vCPUs (AMD EPYC).", "r²SCAN+rVV10 single point of a molecule in our DFT code, with a search for lower electronic states (5 atoms): 22 s on 8 vCPUs (AMD EPYC).", "rev-vdW-DF2 single point of a molecule in our DFT code, with a search for lower electronic states (5 atoms): 11 s on 8 vCPUs (AMD EPYC).", "RPBE single point of a molecule in our DFT code, with a search for lower electronic states (5 atoms): 6 s on 8 vCPUs (AMD EPYC).", "HSE06-D3(BJ) single point of a molecule in our DFT code, with a search for lower electronic states (5 atoms): 13 s on 8 vCPUs (AMD EPYC).", "ωB97M-V single point of a molecule in our DFT code, with a search for lower electronic states (5 atoms): 35 s on 8 vCPUs (AMD EPYC).", "HSE06-D3(BJ) single point in our DFT code, with a search for lower electronic states (117 atoms): 879 s on 16 vCPUs (AMD EPYC).", "ωB97M-V single point in our DFT code, with a search for lower electronic states (117 atoms): 2,912 s on 16 vCPUs (AMD EPYC)."]}